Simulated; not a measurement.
{"material": "amorphous SiO₂/largely crystalline HfO₂ with an oxide layer of 75% Dy and 25% Sn", "family": "dipole layers between amorphous silica and largely crystalline hafnia", "design": {"dopant": "Dy", "codopant": "Sn", "share": 25}, "added_cations_1e14_per_cm2": {"Dy": 5.44, "Sn": 1.81}, "method": "Learned potentials made this structure. NEP89 quenched the two films, and PET-MAD relaxed them, and then, with every mass set to 25 u, melted the middle of the stack at 5000 K, held it at 3200 K for 4.5 ps, cooled it to 1400 K in 9 ps and then to 100 K, and relaxed it. r²SCAN in our DFT code at 500 eV (PAW, Γ point, dipole correction) then relaxed it for up to 12 steps, towards 0.12 eV/Å. Atoms tagged 0 stayed where the potentials put them, and those tagged 2 moved as one body. The undoped stacks' and crystalline oxides' values were calculated beforehand in our DFT code, with the same PAW files. A threshold shift is the vacuum step of a blank, which is the same stack with a layer of HfO₂, less this stack's. The learned potential is poor for open 4f shells, so it melted Y in place of Dy, and only the DFT relaxation tells the two apart. There Dy is trivalent, with its 4f electrons held in the core, so their levels are left out of the gap.", "check_against_measurements": "This method missed its check: for six elements, differences between mean shifts were 0.32 V off, where 0.25 was allowed and predicting no change gives 0.44. That supports a large change's direction, and not its size. The other quantities are unchecked. Measured with Dy alone, in other stacks: about −0.25 V from a 1 nm cap, of which an unknown share reached the interface (Van Elshocht et al., Journal of Vacuum Science and Technology B 27, 209, 2009). No measured shift was compared for Sn.", "limits": "There is no silicon channel, gate metal or fixed charge, and the layer was put at the interface by hand. The potentials have no explicit long-range electrostatics. PET-MAD's energies favour large dipoles more than r²SCAN's do, so it probably exaggerates differences between layers. The slab's free faces can set its gap. The melt's height is fixed by an assumed volume for each oxide, which the added thickness mostly repeats.", "note": "This is one small glass. Its step scatters from glass to glass by 0.6 to 1.2 V, depending on the layer, so only the mean of many is a prediction. A state's shares are as our DFT code divides it among the atoms, and another division would give other shares.", "caution": "Some of these results are doubtful; see the notes after them.", "zero_of_the_shifts": "The blank only adds HfO₂ to HfO₂, which should shift nothing, yet its vacuum step lies 0.26 ± 0.05 V from that of the stack with no layer, for an unknown cause. So the zero of these shifts is unsure by about that much, and those from the blank were mostly more negative than the measured ones. This layer's mean shift is negative from the blank and positive from the stack with no layer, so the calculation doesn't show which way it moves a threshold.", "threshold_shift_of_all_cells_V": {"mean": -0.245, "standard_error": 0.073, "cells": 123, "mean_from_the_stack_with_no_layer": 0.01}, "r2SCAN": {"vacuum_step_hafnia_less_silica_eV": -1.66, "slab_gap_eV": 3.73, "highest_filled_state_shares": {"O": 0.96, "Si": 0.01, "Hf": 0.01, "Dy": 0.02, "Sn": 0.01}, "lowest_empty_state_shares": {"O": 0.61, "Si": 0.04, "Hf": 0.03, "Dy": 0.06, "Sn": 0.26}, "threshold_shift_V": 0.043, "largest_force_left_eV_per_angstrom": 0.059, "dopants": {"Dy": {"effective_coordination_number": 5.2, "oxygen_bond_angstrom": 2.267, "share_of_its_oxygens_on_Si": 0.3, "share_of_its_oxygens_on_Hf": 0.63}, "Sn": {"effective_coordination_number": 4.82, "oxygen_bond_angstrom": 2.014, "share_of_its_oxygens_on_Si": 0.4, "share_of_its_oxygens_on_Hf": 0.3}}, "Si_O_Si_bridges": 43, "oxygens_on_one_Si": 10, "O_O_bonds": 0}, "structure_from_the_learned_potentials": {"cell_angstrom": [10.5, 10.5, 29.0], "elements": "O O O O Si O Si O O O O O Si O O Si Si Si O Si Si O O O Si O Si O O Si O O O Si O O O O O Si Si O O Si O O O O O Si Si O O O O O O Si Si O Si O O O Si Si O O Si O O Si O O Hf Hf O O O O O O O O O Hf Hf O Hf O Hf Hf Hf Hf O O Hf O Hf O O O O O O O O Hf Hf O Hf Hf Hf O O O Hf O O O O O O Hf O Hf O O O O O O Hf Hf O O O Hf O O O O Hf Hf Dy Sn O Dy O O O O O O O Dy Dy O O Dy O Dy Sn O O", "tags": "101100001101111010111001000011101101111100010001011101000000111001010010112112121122211212111222212212111212222211222221211211111212212111122212111111111111111111111", "positions_angstrom": [[3.967, 0.289, 17.541], [8.443, 6.073, 7.689], [6.192, 5.279, 12.285], [5.594, 10.148, 11.995], [9.724, 2.888, 8.17], [2.887, 0.908, 7.875], [4.263, 3.494, 6.843], [10.034, 6.24, 5.679], [0.806, 8.851, 10.012], [10.427, 0.875, 11.143], [4.219, 4.968, 6.176], [1.633, 2.207, 12.799], [3.565, 1.748, 9.164], [4.346, 5.718, 10.5], [3.809, 8.291, 10.06], [7.697, 0.242, 5.7], [4.103, 4.161, 14.518], [8.454, 5.959, 6.056], [7.547, 1.132, 11.188], [0.735, 7.335, 10.689], [4.641, 5.622, 12.077], [3.634, 6.554, 8.038], [2.22, 6.694, 5.873], [4.194, 7.055, 12.815], [1.938, 1.7, 6.788], [7.77, 4.581, 5.466], [6.352, 8.117, 5.96], [4.83, 7.526, 5.815], [9.907, 6.646, 10.088], [6.161, 0.404, 10.665], [9.271, 2.988, 11.899], [3.028, 2.708, 6.087], [8.917, 8.867, 8.871], [9.043, 5.618, 9.161], [8.655, 2.882, 6.983], [9.073, 2.013, 9.347], [7.847, 5.295, 10.224], [7.538, 7.472, 11.841], [2.461, 1.564, 10.394], [9.053, 1.729, 10.93], [7.491, 9.409, 8.343], [9.236, 10.458, 5.256], [0.541, 7.594, 7.774], [1.465, 1.09, 11.632], [6.641, 9.567, 5.228], [3.904, 3.24, 8.435], [10.012, 4.357, 8.805], [6.62, 9.79, 9.617], [6.643, 8.289, 7.542], [3.462, 6.79, 9.623], [9.288, 3.836, 13.278], [8.677, 5.258, 12.841], [7.672, 0.173, 7.334], [1.865, 10.194, 12.371], [0.144, 10.117, 7.541], [0.609, 8.67, 5.373], [5.844, 3.1, 6.672], [0.024, 8.908, 8.622], [0.727, 7.261, 6.174], [7.322, 1.73, 5.148], [1.355, 2.872, 14.238], [4.035, 5.516, 15.415], [1.957, 6.442, 10.148], [1.306, 0.767, 5.616], [0.179, 10.134, 5.911], [7.617, 5.876, 11.755], [0.671, 2.4, 7.589], [7.294, 1.149, 16.092], [3.73, 6.478, 6.44], [7.495, 7.1, 5.414], [4.971, 1.255, 9.886], [7.357, 3.101, 6.054], [7.51, 4.905, 19.541], [2.402, 1.214, 19.654], [7.409, 7.134, 23.424], [1.951, 3.983, 19.846], [7.4, 8.628, 20.378], [8.557, 1.884, 23.852], [5.554, 8.56, 14.754], [8.883, 3.636, 22.039], [7.548, 2.472, 19.797], [9.206, 10.288, 13.553], [3.306, 5.38, 23.849], [0.909, 3.631, 21.846], [0.87, 8.884, 23.805], [0.566, 0.36, 19.578], [9.16, 3.608, 19.287], [8.558, 8.882, 23.852], [5.725, 3.675, 19.567], [6.158, 3.636, 21.839], [1.695, 8.866, 16.861], [4.206, 0.246, 19.518], [0.431, 7.107, 19.388], [7.409, 3.634, 23.425], [3.312, 8.888, 23.848], [6.116, 8.886, 23.793], [4.748, 8.886, 22.319], [6.053, 3.066, 17.679], [10.0, 8.885, 22.33], [3.312, 1.885, 23.848], [4.969, 5.614, 20.126], [3.628, 3.634, 22.031], [0.301, 4.068, 13.897], [0.873, 3.363, 18.378], [2.066, 8.484, 18.969], [3.633, 7.135, 22.039], [3.578, 3.561, 18.829], [4.748, 1.886, 22.318], [7.412, 0.133, 23.425], [0.868, 1.886, 23.807], [10.0, 1.885, 22.331], [2.162, 3.633, 23.429], [7.35, 1.465, 18.079], [8.72, 3.051, 17.424], [8.881, 7.137, 22.034], [6.112, 5.385, 23.796], [2.162, 7.134, 23.43], [6.159, 7.133, 21.837], [0.911, 7.137, 21.845], [4.401, 8.822, 20.168], [3.632, 0.137, 22.032], [5.435, 3.374, 14.858], [6.372, 10.332, 18.667], [2.167, 0.134, 23.43], [1.178, 0.19, 17.637], [3.79, 7.265, 19.035], [9.167, 0.44, 18.381], [2.234, 5.946, 19.465], [10.165, 2.01, 20.253], [0.864, 5.389, 23.797], [7.824, 8.808, 16.873], [8.554, 5.387, 23.848], [4.746, 5.384, 22.321], [7.158, 3.533, 15.886], [6.116, 1.887, 23.792], [0.498, 7.301, 17.329], [10.304, 5.225, 20.131], [6.881, 6.782, 19.878], [5.76, 7.391, 18.34], [8.885, 0.134, 22.039], [0.91, 0.133, 21.85], [6.16, 0.134, 21.839], [8.351, 9.143, 18.83], [9.996, 5.388, 22.324], [7.395, 8.922, 13.318], [0.202, 8.855, 13.691], [0.84, 1.907, 15.423], [3.682, 9.062, 11.957], [7.577, 5.385, 16.052], [3.645, 7.917, 16.964], [0.2, 9.48, 15.614], [2.768, 3.31, 14.994], [10.186, 8.994, 20.042], [9.087, 7.735, 14.266], [0.848, 7.579, 12.279], [8.911, 7.012, 16.292], [5.664, 9.229, 16.885], [2.283, 8.425, 14.748], [8.845, 7.123, 18.753], [2.407, 2.066, 17.296], [8.528, 2.979, 14.437], [9.413, 0.837, 15.546], [3.955, 7.364, 14.88], [3.852, 4.486, 12.937], [4.987, 1.891, 20.247]]}, "structure_after_r2SCAN": {"cell_angstrom": [10.5, 10.5, 29.0], "elements": "O O O O Si O Si O O O O O Si O O Si Si Si O Si Si O O O Si O Si O O Si O O O Si O O O O O Si Si O O Si O O O O O Si Si O O O O O O Si Si O Si O O O Si Si O O Si O O Si O O Hf Hf O O O O O O O O O Hf Hf O Hf O Hf Hf Hf Hf O O Hf O Hf O O O O O O O O Hf Hf O Hf Hf Hf O O O Hf O O O O O O Hf O Hf O O O O O O Hf Hf O O O Hf O O O O Hf Hf Dy Sn O Dy O O O O O O O Dy Dy O O Dy O Dy Sn O O", "tags": "101100001101111010111001000011101101111100010001011101000000111001010010112112121122211212111222212212111212222211222221211211111212212111122212111111111111111111111", "positions_angstrom": [[4.054, 0.384, 17.146], [8.443, 6.073, 7.689], [6.289, 5.308, 12.246], [5.533, 10.233, 11.949], [9.724, 2.888, 8.17], [2.887, 0.908, 7.875], [4.263, 3.494, 6.843], [10.034, 6.24, 5.679], [0.82, 8.829, 9.999], [10.421, 0.915, 11.022], [4.219, 4.968, 6.176], [1.666, 2.272, 12.638], [3.586, 1.754, 9.124], [4.492, 5.771, 10.372], [3.74, 8.324, 10.123], [7.697, 0.242, 5.7], [4.225, 4.176, 14.287], [8.454, 5.959, 6.056], [7.538, 1.164, 11.186], [0.808, 7.292, 10.643], [4.753, 5.65, 11.941], [3.634, 6.554, 8.038], [2.22, 6.694, 5.873], [4.312, 7.059, 12.685], [1.938, 1.7, 6.788], [7.77, 4.581, 5.466], [6.352, 8.117, 5.96], [4.83, 7.526, 5.815], [9.95, 6.623, 10.083], [6.141, 0.455, 10.627], [9.34, 3.102, 11.708], [3.028, 2.708, 6.087], [8.916, 8.865, 8.88], [9.062, 5.626, 9.139], [8.655, 2.882, 6.983], [9.009, 1.996, 9.287], [7.833, 5.326, 10.151], [7.513, 7.559, 11.654], [2.497, 1.546, 10.341], [9.035, 1.768, 10.873], [7.491, 9.409, 8.343], [9.236, 10.458, 5.256], [0.541, 7.594, 7.774], [1.446, 1.139, 11.516], [6.641, 9.567, 5.228], [3.904, 3.24, 8.435], [10.012, 4.357, 8.805], [6.641, 9.812, 9.627], [6.643, 8.289, 7.542], [3.499, 6.826, 9.612], [9.415, 3.978, 13.066], [8.805, 5.408, 12.672], [7.672, 0.173, 7.334], [1.76, 10.236, 12.294], [0.144, 10.117, 7.541], [0.609, 8.67, 5.373], [5.844, 3.1, 6.672], [0.024, 8.908, 8.622], [0.727, 7.261, 6.174], [7.322, 1.73, 5.148], [1.419, 3.01, 14.038], [4.204, 5.507, 15.225], [2.01, 6.374, 10.118], [1.306, 0.767, 5.616], [0.179, 10.134, 5.911], [7.658, 5.973, 11.651], [0.671, 2.4, 7.589], [7.348, 1.241, 15.813], [3.73, 6.478, 6.44], [7.495, 7.1, 5.414], [5.006, 1.3, 9.806], [7.357, 3.101, 6.054], [7.645, 5.122, 19.111], [2.543, 1.418, 19.224], [7.547, 7.367, 23.015], [2.07, 4.201, 19.45], [7.588, 8.858, 20.021], [8.695, 2.118, 23.443], [5.85, 8.543, 14.517], [9.021, 3.869, 21.63], [7.692, 2.703, 19.46], [9.222, 10.517, 13.334], [3.445, 5.614, 23.441], [1.047, 3.865, 21.437], [1.008, 9.117, 23.396], [0.706, 0.583, 19.181], [9.29, 3.829, 18.907], [8.696, 9.116, 23.443], [5.839, 3.912, 19.182], [6.296, 3.87, 21.43], [1.954, 9.065, 16.456], [4.362, 0.444, 19.125], [0.612, 7.334, 18.964], [7.547, 3.867, 23.017], [3.451, 9.121, 23.44], [6.255, 9.119, 23.384], [4.887, 9.12, 21.91], [6.166, 3.267, 17.324], [10.139, 9.118, 21.921], [3.45, 2.118, 23.439], [5.122, 5.856, 19.73], [3.766, 3.867, 21.622], [0.439, 4.245, 13.642], [1.001, 3.565, 17.985], [2.237, 8.684, 18.593], [3.771, 7.368, 21.63], [3.703, 3.794, 18.458], [4.886, 2.119, 21.91], [7.55, 0.366, 23.016], [1.006, 2.119, 23.398], [10.138, 2.118, 21.922], [2.3, 3.866, 23.02], [7.446, 1.679, 17.77], [8.813, 3.241, 17.065], [9.019, 7.371, 21.625], [6.25, 5.618, 23.387], [2.3, 7.367, 23.021], [6.297, 7.366, 21.428], [1.049, 7.37, 21.436], [4.552, 9.051, 19.794], [3.77, 0.37, 21.623], [5.556, 3.369, 14.551], [6.475, 10.546, 18.348], [2.305, 0.367, 23.022], [1.279, 0.347, 17.243], [3.963, 7.46, 18.7], [9.293, 0.676, 17.989], [2.381, 6.158, 19.08], [10.311, 2.235, 19.855], [1.002, 5.622, 23.388], [8.047, 9.071, 16.487], [8.693, 5.62, 23.44], [4.884, 5.617, 21.912], [7.279, 3.723, 15.562], [6.254, 2.12, 23.384], [0.687, 7.513, 16.915], [10.443, 5.452, 19.719], [7.07, 7.008, 19.495], [5.976, 7.664, 17.988], [9.023, 0.367, 21.63], [1.049, 0.366, 21.441], [6.298, 0.367, 21.43], [8.516, 9.363, 18.465], [10.134, 5.621, 21.916], [7.43, 9.115, 13.042], [0.184, 9.098, 13.293], [0.858, 2.102, 15.23], [3.644, 9.094, 12.062], [7.665, 5.586, 15.681], [3.845, 7.989, 16.689], [0.485, 9.621, 15.171], [2.872, 3.357, 14.772], [10.348, 9.219, 19.638], [9.145, 7.947, 13.93], [0.973, 7.599, 12.222], [9.043, 7.2, 15.933], [5.854, 9.496, 16.51], [2.81, 8.683, 14.449], [8.999, 7.349, 18.36], [2.511, 2.238, 16.943], [8.674, 3.108, 14.213], [9.517, 0.898, 15.392], [4.255, 7.365, 14.726], [3.913, 4.499, 12.723], [5.117, 2.114, 19.835]]}, "notes_on_the_results": {"known_limit": "Where our DFT code holds a lanthanide's 4f shell in the core, it uses pslibrary's PAW files with an added f projector. That projector was set by agreement with VASP, so a repeat in VASP isn't wholly independent. "}, "run_times": ["melt and quench of 2 cells with the learned potential PET-MAD, 64 runs (165 atoms): 2,145 to 5,283 s each on 4 vCPUs (AMD EPYC, Intel Xeon).", "r²SCAN relaxation in our DFT code, 126 runs (165 atoms): 118 to 1,327 s each on 16 vCPUs (AMD EPYC, Intel Xeon).", "HSE06 single point in our DFT code, 4 runs (165 atoms): 868 to 1,175 s each on 16 vCPUs (AMD EPYC, Intel Xeon)."]}